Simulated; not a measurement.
{"formula": "ZnInGaO4", "space_group": "Cmcm", "property": "core-level binding energy in X-ray photoemission", "of": {"line": "Zn 2p3/2"}, "method": {"name": "HSE06 without the valence electrons' spin–orbit coupling, with a core electron taken out of one atom in a supercell of 56 atoms, and the valence electrons relaxed (ΔSCF)", "program": "dft", "known_error": "In our tests without moments, this calculation in HSE06 put 15 measured lines of elements past Ti too low by 0.4 to 2.8 eV, so only differences between one element's crystals should be set against measurements."}, "notes": ["The hole leaves the supercell charged. The DFT code adds 0.57 eV for its periodic images, with the electrons' permittivity of 4.0 to 4.2 that it gives in r²SCAN.", "Counted from the valence band's top, an energy tells as much of that top as of the atom's charge, and a spectrum that is counted from the Fermi level would lie higher.", "The energies are the calculation's own, with no measured line to set their scale. In the supercell, the DFT code's search for a lower state of the electrons was off. Satellites, vibrations and surfaces are left out.", "The remaining notes are on the crystal's structure and ground state.", "The gap of an oxide of Zn, Cd, In or tetravalent Sn in r²SCAN is often half the real one."], "caution": "The crystal's structure or ground state is in some doubt; see the notes after the results.", "structure": {"cell": {"a": 5.797, "b": 8.96, "c": 6.419}, "sites": [["Zn", "4c", 0, 0.3383, 0.25], ["In", "4a", 0, 0, 0], ["Ga", "4c", 0, 0.6536, 0.25], ["O", "8f", 0, 0.2367, 0.5119], ["O", "8g", 0.2389, 0.5086, 0.25]], "relaxed_in": "r²SCAN", "starting_structure": "a calculated one from the Alexandria database"}, "values": {"binding_energy_from_the_valence_band_top_eV": 1016.59, "counted_from": "the valence band's top"}, "ground_state": {"method": "r²SCAN", "program": "dft", "energy_above_hull_meV_per_atom": 62, "magnetic_order": "none"}, "notes_on_the_results": {"notes": ["The same calculation in plain r²SCAN gives 1022.70 eV. Part of that difference is the core's own, and alike in all of the element's crystals.", "The remaining notes are on the crystal's structure and ground state.", "Another structure of this formula, one from the Materials Project in space group R3m, lies 40 meV per atom below the crystal."]}, "run_times": {"this_property": ["HSE06 single point (14 atoms, 64 k-points): 19 s on 16 vCPUs (AMD EPYC).", "r²SCAN DFPT permittivity and Born charges with their ground state (14 atoms, 128 k-points, further k-points of its own for the field's response): 38 s on 16 vCPUs (AMD EPYC).", "pydefect, image-charge correction: 2 s on 4 vCPUs (AMD EPYC).", "HSE06 ΔSCF core-level binding energy from a ground state and a spin-polarised core-hole run (56 atoms, 16 k-points): 13 min on 32 vCPUs (AMD EPYC).", "r²SCAN single point (14 atoms, 64 k-points): 7 s on 4 vCPUs (AMD EPYC).", "r²SCAN ΔSCF core-level binding energy from a ground state and a spin-polarised core-hole run (56 atoms, 16 k-points): 69 s on 16 vCPUs (AMD EPYC).", "Together these used 7.4 vCPU-hours."]}}